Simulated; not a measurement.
{"formula": "Ba2LaFeO6", "space_group": "Fm-3m", "property": "lattice thermal conductivity", "of": {"temperature_K": 600}, "method": {"name": "the phonons' Boltzmann equation with three-phonon, four-phonon and isotope scattering but none by spins, and wave-like tunnelling between branches, on forces from r²SCAN+U", "program": "The DFT code, phono3py 4.13 and FourPhonon 1.3, with our own scripts for the force constants", "known_error": "In our test of r²SCAN near 300 K on 7 crystals with such strongly damped phonons, it was typically a factor of 1.4 from the measured value, and mostly too low. None of those was a metal or a magnet, or held hydrogen."}, "notes": ["The crystal is taken as perfectly ordered, and any mixing of its elements on one kind of site, as in a solid solution, would usually lower the conductivity, and greatly if their masses differ widely.", "The conductivity is a mean over directions, for the perfect lattice as it is at 0 K, whether or not that survives to this temperature.", "The force constants were fitted to the forces in 26 randomly displaced supercells, with Born charges found by perturbation theory with PBEsol+U, on the crystal as relaxed in that, with a U of 3.5 eV on Fe.", "The strongest bonds set the cubic forces' share, which says little of a loosely held atom.", "The carriers' medians are weighted by the heat that each mode carries, and that of the free path needn't be the product of the other two. These medians follow whichever modes still carry the heat, so more scattering can raise them.", "Branches are counted from the lowest at each wavevector.", "The phonons' mesh has 729 wavevectors, and a listed mode's share of the heat is that of all its equivalent wavevectors together. The modes nearest Γ also stand for the longer waves that the mesh misses, so their shares, and those of the lowest frequencies, depend on the mesh. The four-phonon rates are sampled at random, so the lifetime and share of a mode that is scattered mostly that way can be far off.", "Tunnelling between branches is in the conductivity, and is left out of the shares of the heat and of the medians.", "The heat capacity and the diffusivity too are the vibrations' alone.", "Wavevectors q are in the reciprocal axes of the conventional cell.", "The remaining notes are on the crystal's structure and ground state.", "In our tests on oxides, the gap in r²SCAN with a U missed measured ones by 0.5 eV on average, and was about as often too wide as too narrow.", "r²SCAN+U can choose the wrong magnetic order, or give one to a crystal that really has none."], "caution": "Some of these results are doubtful; see the notes after them.", "values": {"conductivity_W_per_m_K": 1.8, "isotopically_pure_conductivity_W_per_m_K": 1.8, "conductivity_in_100_nm_grains_W_per_m_K": 1.7, "frequency_below_which_heat_is_carried_in_100_nm_grains_cm-1": {"50%": 113, "90%": 388}, "percent_of_heat_by_the_lowest_three_branches_in_100_nm_grains": 39, "lattice_thermal_diffusivity_mm2_per_s": 0.68, "isochoric_heat_capacity_MJ_per_m3_K": 2.66, "heat_carriers": {"median_free_path_nm": 1.8, "median_speed_km_per_s": 2.4, "median_lifetime_ps": 1.1, "percent_of_heat_capacity_that_carries_half_the_heat": 5.0}, "frequency_below_which_heat_is_carried_cm-1": {"50%": 97, "90%": 382}, "percent_of_heat_by_frequency_cm-1": {"0 to 50": 27, "50 to 100": 24, "100 to 150": 21, "150 to 200": 10, "200 to 250": 3, "250 to 300": 2, "300 to 350": 0, "350 to 400": 5, "400 to 450": 5, "over 450": 2}, "percent_of_heat_by_branch": {"1": 13, "2": 15, "3": 17, "4": 2, "5": 1, "6": 2, "7 to 30": 51}, "modes_that_carry_the_most_heat": [{"branch": 3, "at": "q = (2/9, 0, 0)", "equivalent_wavevectors": 6, "frequency_cm-1": 52, "speed_km_per_s": 5.3, "lifetime_ps": 8.9, "percent_of_heat": 7.2}, {"branch": 3, "at": "q = (1/9, 1/9, 1/9)", "equivalent_wavevectors": 8, "frequency_cm-1": 41, "speed_km_per_s": 5.1, "lifetime_ps": 6.7, "percent_of_heat": 7.0}, {"branch": 1, "at": "q = (1/9, 1/9, 1/9)", "equivalent_wavevectors": 8, "frequency_cm-1": 25, "speed_km_per_s": 3.1, "lifetime_ps": 9.4, "percent_of_heat": 3.8}, {"branch": 2, "at": "q = (1/9, 1/9, 1/9)", "equivalent_wavevectors": 8, "frequency_cm-1": 25, "speed_km_per_s": 3.1, "lifetime_ps": 9.4, "percent_of_heat": 3.8}, {"branch": 2, "at": "q = (1/3, 1/9, 1/9)", "equivalent_wavevectors": 24, "frequency_cm-1": 42, "speed_km_per_s": 2.7, "lifetime_ps": 3.8, "percent_of_heat": 2.4}, {"branch": 2, "at": "q = (2/9, 2/9, 0)", "equivalent_wavevectors": 12, "frequency_cm-1": 42, "speed_km_per_s": 2.8, "lifetime_ps": 5.8, "percent_of_heat": 2.1}, {"branch": 1, "at": "q = (1/3, 1/9, 1/9)", "equivalent_wavevectors": 24, "frequency_cm-1": 39, "speed_km_per_s": 2.4, "lifetime_ps": 3.1, "percent_of_heat": 1.6}, {"branch": 3, "at": "q = (2/9, 2/9, 0)", "equivalent_wavevectors": 12, "frequency_cm-1": 65, "speed_km_per_s": 4.2, "lifetime_ps": 1.8, "percent_of_heat": 1.5}], "heat_capacity_weighted_anharmonic_linewidth_percent_of_frequency": 6.3, "that_linewidth_without_four_phonon_scattering_percent": 3.8, "cubic_forces_at_classical_thermal_displacements_percent_of_harmonic": 21, "four_phonon_percent_of_heat_carrying_phonons_scattering": 29, "tunnelling_percent_of_conductivity": 24}, "structure": {"cell": {"a": 8.406}, "sites": [["Ba", "8c", 0.25, 0.25, 0.25], ["La", "4a", 0, 0, 0], ["Fe", "4b", 0.5, 0.5, 0.5], ["O", "24e", 0.2767, 0, 0]], "relaxed_in": "r²SCAN+U (U = 2.5 eV on Fe)", "starting_structure": "a calculated one from the Alexandria database"}, "ground_state": {"method": "r²SCAN+U", "program": "dft", "energy_above_hull_meV_per_atom": 39, "magnetic_order": "antiferromagnetic"}, "notes_on_the_results": {"notes": ["The forces are those of the antiferromagnetic state that was calculated, at 0 K. Its spins then have less symmetry than the crystal, so the fit averages the force constants over their domains, and misses the harmonic forces by 1.7%. Heat that the spins carry is left out, and so is their scattering of phonons. That scattering would lower the lattice's part, above all where the spins are disordered. In our test at 300 K, MnF₂, MnO and MnTe, and NiO and Fe₂O₃ with a U, came out at 0.7 to 1.4 times their measured conductivities, but Cr₂O₃ at 3.4 times.", "The conductivity would be 44% higher without four-phonon scattering, and 1% lower in the relaxation-time approximation.", "Our own correction for the longest sound waves, which phono3py's mesh samples poorly, gives 8% of the conductivity.", "The grains' walls are taken to scatter every phonon. The conductivity in grains includes 0.43 W/(m K) of tunnelling, which was calculated again with the walls' scattering added to the modes' widths.", "Tunnelling isn't calculated again for the mean values without four-phonon scattering and with one isotope of each element, but is held at 0.43 W/(m K).", "By the fitted force constants, the lowest optical mode at Γ is 53 cm⁻¹, with 100% of its kinetic energy on O; and the lowest mode of the waves that double the cell, at X, is 63 cm⁻¹, moving the atoms mostly across the wavevector, with 57% of its kinetic energy on Ba and 33% on La. A mode can be low because its atoms are heavy, so these shares needn't show which atom is held most loosely.", "At 600 K its phonons are strongly damped. Heat then also shifts their frequencies, which is left out, and can change the value by a third or more.", "A separate calculation of its harmonic spectrum, by frozen waves, found no imaginary mode at its own wavevectors.", "The remaining notes are on the crystal's structure and ground state.", "In rougher runs, whose k-points may differ, another magnetic order lies only 1.1 meV per Fe above the one that is given, and has a gap in r²SCAN+U that is about 0.5 eV narrower."]}, "run_times": {"this_property": ["Drawing of randomly displaced supercells: 1 s on 4 vCPUs (AMD EPYC).", "r²SCAN+U single point, 30 runs (spin-polarised): from 21 s (60 atoms, 2×2×2 k-mesh) to 2.0 min (100 atoms, 12 k-points) on 16 vCPUs (AMD EPYC), summing to 22 min.", "PBEsol+U single point (20 atoms, 32 k-points, spin-polarised): 10 s on 4 vCPUs (AMD EPYC).", "PBEsol+U single point (20 atoms, 196 k-points, spin-polarised): 14 s on 16 vCPUs (AMD EPYC).", "PBEsol+U relaxation (20 atoms, 32 k-points, spin-polarised, 5 steps): 21 s on 4 vCPUs (AMD EPYC).", "PBEsol+U single point with band energies, 2 runs (20 atoms, 196 k-points, spin-polarised): 16 s (bands at 39 k-points) and 17 s (bands at 35 k-points) on 16 vCPUs (AMD EPYC).", "PBEsol+U DFPT permittivity and Born charges with their ground state (20 atoms, 64 k-points, 256-point k-mesh for the density and further k-points of its own for the field's response, spin-polarised): 86 s on 16 vCPUs (AMD EPYC).", "phono3py and FourPhonon, phonon Boltzmann transport with three-phonon scattering and randomly sampled four-phonon processes, after a fit of force constants to given forces (10 atoms, 729 three-phonon q-points): 49 s on 16 vCPUs (AMD EPYC).", "Together these used 6.6 vCPU-hours."]}}